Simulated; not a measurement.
{"formula": "AgCrOF4", "space_group": "P-1", "property": "lattice thermal conductivity", "of": {"temperature_K": 600}, "method": {"name": "the phonons' Boltzmann equation with three-phonon, four-phonon and isotope scattering but none by electrons or spins, and wave-like tunnelling between branches, on forces from r²SCAN+U", "program": "The DFT code, phono3py 4.13 and FourPhonon 1.3, with our own scripts for the force constants", "known_error": "In our tests near 300 K, some in PBEsol, crystals that were too anharmonic for this method or had imaginary modes came out at 0.3 to 4 times the measured value."}, "notes": ["The crystal is taken as perfectly ordered, and any mixing of its elements on one kind of site, as in a solid solution, would usually lower the conductivity, and greatly if their masses differ widely.", "An element's sites are numbered in the order in which the structure lists them.", "The supercells' electrons are smeared by 0.2 eV, which weakens any anomaly that comes from the Fermi surface.", "Wavevectors q are in the reciprocal axes of the conventional cell.", "The remaining notes are on the crystal's structure and ground state.", "r²SCAN+U can choose the wrong magnetic order, or give one to a crystal that really has none."], "caution": "Some of these results are doubtful; see the notes after them.", "structure": {"cell": {"a": 3.562, "b": 5.16, "c": 5.405, "alpha": 78.73, "beta": 76.14, "gamma": 69.4}, "sites": [["Ag", "1a", 0, 0, 0], ["Cr", "1h", 0.5, 0.5, 0.5], ["O", "1g", 0, 0.5, 0.5], ["F", "2i", 0.2801, 0.8305, 0.6534], ["F", "2i", 0.5177, 0.7135, 0.1706]], "relaxed_in": "r²SCAN+U (U = 1 eV on Cr)", "starting_structure": "a calculated one, made by putting other elements into a structure from the Materials Project or the Crystallography Open Database and relaxing it with the learned potential PET-OMat"}, "values": {"conductivity_W_per_m_K": null}, "ground_state": {"method": "r²SCAN+U", "program": "dft", "energy_above_hull_meV_per_atom": 131, "magnetic_order": "ferrimagnetic"}, "notes_on_the_results": {"notes": ["The conductivity isn't settled, since at 600 K the calculated widths of its phonons are on average 14.0% of their frequencies, and we trust this perturbation theory only up to 8%. The fitted force constants give no imaginary phonon.", "The solution itself came to 1.91 W/(m K), as a mean over directions. That and the figures below may be far off, and count as no values. In our tests, crystals that were too anharmonic mostly came out at 0.4 to 0.9 times their measured conductivities, but CuI at 4 times. The force constants were fitted to the forces in 206 randomly displaced supercells, without the long-range forces of Born charges, which need a gap.", "By direction, the solution came to 2.47 W/(m K) along a, 1.30 along b and 1.94 along c, and its principal values are 1.20, 1.84 and 2.69. The lowest lies 24° from b.", "The forces are those of the ferrimagnetic state that was calculated, at 0 K. Heat that the spins carry is left out, and so is their scattering of phonons. That scattering would lower the lattice's part, above all where the spins are disordered. In r²SCAN+U the crystal has no gap, or one of under 0.1 eV. Heat that electrons carry, which is most of a good metal's, is left out, and so is their scattering of phonons. In our test, InAs, InSb and black phosphorus, whose calculated gaps are under 0.1 eV, came within 13% of their measured conductivities. Cu, TiC and θ-TaN came within 15% of the lattice's part in published calculations that have that scattering, but W was 4 times as high. Al was about 2 to 3.5 times as high as published even without it. TiN, HfN, TaC and NbC, which were checked for their high values, were 4 to 9 times as high as published lattice parts.", "The heat capacity is 3.09 MJ/(m³ K). In displacements as large as classical thermal motion's, the cubic forces are 28% of the harmonic ones. The strongest bonds set that figure, which says little of a loosely held atom. Over all the modes, most of which carry little heat, the phonons' widths are on average 14.0% of their frequencies. Four-phonon collisions make 24% of the scattering of those that carry the heat.", "Half of the heat is carried by phonons below 64 cm⁻¹, and nine tenths below 314, in a spectrum that reaches 550. Half is carried by free paths of over 2.7 nm, in modes that hold 2.2% of the heat capacity. Half is carried by phonons that are faster than 2.9 km/s, and half by those that live longer than 1.1 ps. These medians follow whichever modes still carry the heat, so more scattering can raise them. Those figures are of the mean over directions. In the worst one, half of the heat is carried by modes that hold 1.1% of the heat capacity, and the carriers' velocities have a median component that way of 1.7 km/s, and their lifetimes a median of 1.1 ps. In the best, those are 2.6%, 2.6 km/s and 0.72 ps.", "By frequency, in steps of 50 cm⁻¹ from zero, the shares of the heat are 36, 31, 8, 5, 3, 4, 3 and 3%, with 5% above 400. By branch, counted from the lowest at each wavevector, the first 6 carry 22, 24, 21, 5, 3 and 2%, and the other 15 together 23%.", "These are the 8 modes with the largest shares of the heat on this mesh of 1,485 wavevectors, each with its number of equivalent wavevectors, its frequency, speed and lifetime, and their joint share: branch 3 at q = (0, 1/11, 0), ×2, 25 cm⁻¹, 5.1 km/s, 10 ps, 2.2%; branch 3 at q = (0, 0, 1/9), ×2, 29 cm⁻¹, 4.1 km/s, 7.6 ps, 1.3%; branch 2 at q = (0, 0, 1/9), ×2, 26 cm⁻¹, 3.9 km/s, 8.1 ps, 1.2%; branch 1 at q = (0, 1/11, −1/9), ×2, 18 cm⁻¹, 3.1 km/s, 18 ps, 1.2%; branch 2 at q = (0, 1/11, 0), ×2, 19 cm⁻¹, 4.3 km/s, 7.8 ps, 1.2%; branch 1 at q = (0, 0, 1/9), ×2, 12 cm⁻¹, 3.3 km/s, 11 ps, 1.1%; branch 2 at q = (1/15, 1/15, 1/9), ×2, 27 cm⁻¹, 4.3 km/s, 5.6 ps, 1.0%; branch 3 at q = (1/15, 1/15, 1/9), ×2, 45 cm⁻¹, 6.0 km/s, 2.6 ps, 0.9%. The modes nearest Γ also stand for the longer waves that the mesh misses, so their shares, and those of the lowest frequencies, depend on the mesh. The four-phonon rates are sampled at random, so the lifetime and share of a mode that is scattered mostly that way can be far off.", "It would be 24% higher without four-phonon scattering, the same with one isotope of each element, and 1% lower by relaxation times, which treat every collision as resisting the flow. Tunnelling between modes gives 34% of it, or 0.66 W/(m K), which is left out of the shares of the heat above. Our own correction for the longest sound waves, which phono3py's mesh samples poorly, gives 6% of the conductivity. In grains of 100 nm, whose walls scatter every phonon, it is 1.81 W/(m K), or 95% as much. That includes 0.66 W/(m K) of tunnelling, which was calculated again with the walls' scattering added to the modes' widths. Of the heat in those grains, tunnelling aside, half is carried below 70 cm⁻¹ and nine tenths below 322, and the lowest three branches carry 64%. With tunnelling, the conductivity within such a grain is 2.39 W/(m K) along a, 1.24 along b and 1.80 along c. Tunnelling isn't calculated again for the mean values without four-phonon scattering and with one isotope of each element, but is held at 0.66 W/(m K).", "By the fitted force constants, the lowest optical mode at Γ is 93 cm⁻¹, moving the atoms mostly along a, with 51% of its kinetic energy on Ag, 33% on F (29% on F1) and 11% on Cr; and the lowest mode of the waves that double the cell, at q = (0, 0, 1/2), is 49 cm⁻¹, moving the atoms mostly along a, with 53% of its kinetic energy on F (39% on F1 and 14% on F2), 35% on Cr and 12% on O. A mode can be low because its atoms are heavy, so these shares needn't show which atom is held most loosely.", "At 600 K its phonons are strongly damped. Heat then also shifts their frequencies, which is left out, and can change the value by a third or more.", "Its harmonic spectrum, by frozen waves, leaves it unsettled whether any mode is imaginary.", "The remaining notes are on the crystal's structure and ground state.", "The crystal comes out as a metal with its U, which suits insulators: a U favours moments, and an order of charges or orbitals that would open a gap can be missed."]}, "run_times": {"this_property": ["Drawing of randomly displaced supercells: 2 s on 4 vCPUs (AMD EPYC).", "r²SCAN+U single point, 210 runs (spin-polarised): from 15 s (21 atoms, 4×4×4 k-mesh) to 2.3 min (35 atoms, 147 k-points) on 16 vCPUs (AMD EPYC), summing to 2.3 h.", "phono3py and FourPhonon, phonon Boltzmann transport with three-phonon scattering and randomly sampled four-phonon processes, after a fit of force constants to given forces (7 atoms, 1,485 three-phonon q-points): 7.8 min on 16 vCPUs (AMD EPYC).", "Together these used 39 vCPU-hours."]}}